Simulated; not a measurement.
{"formula": "ZnInAlO4", "space_group": "Cmcm", "property": "point defect", "of": {"defect": "Mg on Al's site"}, "method": {"name": "HSE06 supercell at one k-point, with the atoms held where r²SCAN left them after a search in PBEsol, and corrected for its size", "program": "VASP 6.6.1, with our DFT code for the band gap and the permittivities, and pydefect 0.10.1 for the correction", "known_error": "Only two deep acceptors' levels were checked, which were 0.06 and 0.13 eV deeper than measured; it binds localised holes less deeply than our study in r²SCAN, by up to 2 eV in the widest gaps."}, "notes": ["Charges from +1 to −1 were calculated, in a supercell of 84 atoms whose images lie 9.7 Å apart. There, at one mean-value k-point, away from Γ, VASP relaxed nine defect structures with PBEsol, and then, with r²SCAN, the best at each charge that the defect held. A relaxation stops, often at its first step in the second functional, once it is predicted to gain under 4 meV more in the first or 8 meV in the second, and that gain is counted. One that runs out of steps may have up to 50 meV left. The size correction (after Kumagai and Oba) uses a static permittivity of 8.0 to 18.5 by axis.", "The remaining notes are on the crystal's structure and ground state.", "The gap of an oxide of Zn, Cd, In or tetravalent Sn in r²SCAN is often half the real one."], "caution": "Some of these results are doubtful; see the notes after them.", "values": {"stable_charges": null, "transition_levels": null}, "structure": {"cell": {"a": 5.771, "b": 8.797, "c": 6.348}, "sites": [["Zn", "4c", 0, 0.3353, 0.25], ["In", "4a", 0, 0, 0], ["Al", "4c", 0, 0.6494, 0.25], ["O", "8f", 0, 0.2409, 0.5213], ["O", "8g", 0.2355, 0.5143, 0.25]], "relaxed_in": "r²SCAN", "starting_structure": "a calculated one from the Alexandria database"}, "ground_state": {"method": "r²SCAN", "program": "our DFT code", "energy_above_hull_meV_per_atom": 92, "magnetic_order": "none"}, "notes_on_the_results": {"notes": ["VASP then ran HSE06 on four of the defect's structures and on the perfect cell, with the atoms held. Those are the states that were stable in r²SCAN or might become so, and the hybrid hasn't tested any other charge. The valence-band top is the perfect cell's highest level, moved by r²SCAN's step from its k-point to the true top, and the gap of 3.3 eV is HSE06's by our DFT code.", "Its levels in HSE06 aren't settled, since not every run finished soundly.", "Counting from the valence-band top, the study from r²SCAN's energies, in the same gap, has (+1/0) unsettled at 0.50 eV; (0/−1) at 1.39 eV. That study's energy at a charge of 0 isn't plain r²SCAN's, whose self-interaction tends to spread a carrier. The trapped hole's energy is taken from its orbital, as calculated in the same structure without that carrier. Not all of that study's levels are settled.", "These further numbers aren't settled. By HSE06's own states, at +1, 0 and −1, (+1/0) lies 0.44 eV above the valence-band top, and (0/−1) lies 0.94 eV above the valence-band top."]}, "run_times": {"this_property": ["Our DFT code, r²SCAN single point (14 atoms, 60 k-points): 17 s on 4 vCPUs (Intel Xeon).", "Our DFT code, HSE06 single point (14 atoms, 64 k-points): 25 s on 16 vCPUs (AMD EPYC).", "Our DFT code, r²SCAN single point with band energies (14 atoms, 180 k-points, bands at 4 k-points): 10 s on 4 vCPUs (Intel Xeon 6975P-C).", "Our DFT code, r²SCAN DFPT Γ-point phonons, permittivity and Born charges with their ground state (14 atoms, 90 k-points, further k-points of its own for the field's response): 3.3 min on 4 vCPUs (Intel Xeon Platinum 8375C).", "pydefect, finite-size charge corrections, 17 runs: 2 to 3 s each on 4 vCPUs (AMD EPYC), summing to 40 s.", "Its runs, timed or not, include those on the perfect crystal, and the semilocal search for the defect's structures."]}}